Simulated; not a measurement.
{"property": "adsorption energy", "adsorbate": "SiH4", "adsorbate_name": "silane", "adsorbate_formula": "H4Si", "surface": "TiN(111), with a full layer of O in the places of the next N", "series": ["Adsorption of the hydrides of Si, P, S and Cl on TiN(111), with a full layer of O in the places of the next N, changing the element", "Adsorption of the chlorosilanes on TiN(111), with a full layer of O in the places of the next N, changing the number of Cl", "Adsorption of the methylsilanes on TiN(111), with a full layer of O in the places of the next N, changing the number of methyl groups", "Adsorption of the dimethylaminosilanes on TiN(111), with a full layer of O in the places of the next N, changing the number of amino groups", "Adsorption of the compounds SiX4 on TiN(111), with a full layer of O in the places of the next N, changing the ligands", "Adsorption of SiH4 on TiN(111), changing how the surface is ended"], "definition": "The energy of the slab with one adsorbate, less those of the relaxed clean slab and the free adsorbate, so that a negative one means binding. It has no zero-point, thermal or spin–orbit term.", "method": "Plane-wave PAW DFT, with a dipole correction and Gaussian smearing of 0.2 eV, extrapolated to none. r²SCAN+rVV10 relaxed the slabs at a cutoff of 570 eV with a shifted 2×2 mesh, and their energies are single points with a shifted 3×3 mesh. rev-vdW-DF2 and vdW-DF2 each relaxed the lowest structure and its references again, with no search of its own (so a looser form may be lower in it) and with the slab scaled to its own lattice, at 510 eV (570 for vdW-DF2). The free adsorbate is in a box, at Γ with 0.01 eV of smearing. The DFT code's cutoffs are the middle of a smooth edge, and its single points have its search for lower electronic states. The slab's runs have no spin.", "slab": "The slab was cut from the bulk crystal, with 7 atomic layers, of which 4 are Ti. The lowest 3 are held at the bulk's places. A held layer of O covers its back. Its cell has 48 Ti, 36 N and 24 O, and one adsorbate on one side, which is 1.08 per nm².", "search": "The learned potential PET-MAD with D3 and another learned potential proposed poses from 208 starts and 48 further moves. DFT took a few steps in 10 trials, and went on to relax 4. The search was for the whole molecule, and didn't look for its reactions, whose products may lie much lower. Starts were put in contact, so a barrier may lie between the gas and a structure here.", "known_errors": "This sort of face wasn't checked against measurements. On others r²SCAN+rVV10 mostly bound small adsorbates too strongly, with mean errors of 23% for atoms, radicals and CO on bare metals, 31% for other molecules there and 41% on bare conducting compounds. Against the RPA on its own structures, on Cu, Ru, Mo and TiN, r²SCAN+rVV10 bound molecules more strongly by 0.42 eV on average (44%, in 38 cases), and atoms and radicals by 0.45 eV (12%, in 17). rev-vdW-DF2 did so by 21% and 13%. In 70 random cases, two searches that were at least as thorough as this one differed by over 0.05 eV in five (by up to 1.2 eV, or about 50%), and in a sixth only one of them found a minimum with the molecule whole. So a lower structure is missed in a few per cent or more. In 25 cases, 1.3 to 2 times the area moved the energy by 0.02 eV on average (1%), and 0.19 at most. On ten metallic faces two more held layers moved CO's and O's energies by 0.06 eV on average (2%), and by 0.13 at most.", "notes": ["The full, ordered layer is an idealised ending."], "adsorption_energy_eV": {"r²SCAN+rVV10": -0.21, "rev-vdW-DF2": -0.19, "vdW-DF2": -0.21}, "agreement": "The 3 functionals agree on the sign. They span 0.02 eV, or 10% of r²SCAN+rVV10's value.", "in_r²SCAN+rVV10": {"geometry": {"about": "A bond here is a distance within 0.4 Å of the sum of two covalent radii, or 0.3 Å with H.", "binding": "No atom of it is within bonding distance of the surface, and it has no ordinary hydrogen bond.", "pair_that_comes_nearest_to_a_bond_ang": {"adsorbate Si to surface O": 3.07}, "height_of_its_lowest_Si_over_the_outermost_O_ang": 3.07, "its_most_changed_bonds_free_and_adsorbed_ang": {"Si–H": [[1.481, 1.483], [1.481, 1.483], [1.481, 1.483], [1.481, 1.483]]}, "largest_move_in_the_slab_but_for_H_ang": {"O": 0.01}, "shortest_distance_to_its_periodic_images_ang": 7.95}, "parts_of_the_energy_eV": {"straining_the_slab": 0.0, "straining_the_adsorbate": 0.0, "joining_the_two_in_those_shapes": -0.21}, "rVV10's_term_within_the_whole_eV": -0.15, "bader_charges_e": {"net_on_the_adsorbate's_atoms": 0.01}, "dipole_of_the_free_adsorbate_debye": 0.0, "work_function_clean_and_covered_eV": [5.64, 5.66], "vibrations": {"about": "Harmonic and unscaled. The slab is fixed. Modes against the surface are rough, and those under 100 cm⁻¹ aren't listed.", "free_per_cm": [2243, 2243, 2242, 2233, 977, 977, 908, 907, 907], "adsorbed_per_cm": [2234, 2233, 2233, 2224, 976, 976, 909, 903, 902, 207, 207], "change_of_zero_point_energy_on_adsorption_eV": 0.03}, "structure": {"about": "In Å, from the slab's nearest atom, with z along the outward normal.", "cell_ang": [[10.347, 0.0, 0.0], [-5.174, 8.961, 0.0], [0.0, 0.0, 26.0]], "adsorbate": ["Si 0.00 0.01 3.07", "H 0.20 1.39 2.58", "H -1.29 -0.52 2.59", "H 0.01 0.01 4.56", "H 1.11 -0.85 2.59"], "nearest_atoms_of_the_slab": ["O 0.00 0.00 0.00", "O 0.00 2.99 0.00", "O 2.59 -1.49 0.00", "O -2.59 -1.49 0.01", "O 2.59 1.49 0.01", "O -2.59 1.49 0.01", "O 0.00 -2.99 0.01", "Ti 0.87 1.51 -0.92", "Ti 0.87 -1.48 -0.92", "Ti -1.72 0.01 -0.92"]}}, "as_the_other_functionals_relaxed_it": {"rev-vdW-DF2": {"lattice_longer_by_percent": 0.1, "distance_from_its_Si_to_O_ang": 3.15}, "vdW-DF2": {"lattice_longer_by_percent": 2.5, "distance_from_its_Si_to_O_ang": 3.2}}, "orbital_levels_from_the_vacuum_eV": {"about": "An empty level within 1.2 eV of the vacuum is left out.", "r²SCAN+rVV10": {"free_adsorbate": {"highest_filled": -8.83}}}, "runs_below": "They are those on the slab with its adsorbate, and any that ran out of memory. The references' had like inputs, and are left out with their warnings. The first steps were stopped after six on purpose, which the DFT code can call a failure.", "run_times": ["relaxations with a learned potential, and not DFT (113 atoms): 10 s on one shared H100.", "search for poses with the learned potential PET-MAD-S 1.6.0 and D3 (113 atoms): 1,280 s on 16 vCPUs (AMD EPYC).", "r²SCAN+rVV10 first steps from several poses in the DFT code, 3 runs (113 atoms): 460 to 836 s each on 8 vCPUs (AMD EPYC).", "r²SCAN+rVV10 relaxation, 2 runs (113 atoms): 78 to 88 s each on 8 vCPUs (AMD EPYC).", "r²SCAN+rVV10 forces at displaced structures, for vibrations, in the DFT code (113 atoms): 2,372 s on 8 vCPUs (AMD EPYC).", "r²SCAN+rVV10 single point, 4 runs (113 atoms): 455 to 602 s each on 8 vCPUs (AMD EPYC).", "rev-vdW-DF2 relaxation (113 atoms): 193 s on 8 vCPUs (AMD EPYC).", "rev-vdW-DF2 single point (113 atoms): 80 s on 8 vCPUs (AMD EPYC).", "vdW-DF2 relaxation (113 atoms): 450 s on 8 vCPUs (Intel Xeon).", "vdW-DF2 single point (113 atoms): 90 s on 8 vCPUs (AMD EPYC)."]}